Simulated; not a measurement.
{"property": "formation energy and charge levels of a defect in a 2D semiconductor or insulator", "host": "monolayer h-BN (honeycomb)", "formula": "BN", "defect": "an adatom of Y", "symbol": "Y_ad", "series": ["Adatoms on monolayer h-BN, with what is put in changing", "Monolayers with Y as an adatom, with the host changing"], "method": "Plane-wave PAW DFT in our DFT code, on a free-standing monolayer that repeats only in its plane, with no symmetry and no vibrations. r²SCAN+rVV10 made 90 rough relaxations in a cell of 50 sites at one k-point, from different sites, remade bonds, random moves and net spins, and from the lowest neutral shapes among 120 relaxations in the learned potential PET-MAD and in another. r²SCAN+rVV10 relaxed the lowest few at each charge in the main cell of 162 sites at Γ, and HSE06, which has no dispersion here, relaxed the lowest few of those, and each charge's shape at the next. r²SCAN+rVV10 also tried HSE06's lowest. rev-vdW-DF2 relaxed only r²SCAN+rVV10's lowest, or failing that HSE06's. Each of these three functionals has its own lattice, which is held. Forces were brought under 0.025 eV/Å. The charges from −2 to +2 were tried. The screened hybrid is a single point on HSE06's structure. It is r²SCAN with a share of exact exchange that follows the sheet's calculated screening, from 18% at short range to 100% at long range. Spin–orbit coupling is only in the values that name it, which are single points with any moment along the normal. Each listed charge's lowest state in the main cell was tested by our DFT code's search for lower electronic states. A charged cell is corrected to a lone defect by our own form of the dielectric-slab correction (after Komsa and others, Phys. Rev. X 4, 031044), with r²SCAN+rVV10's static polarisabilities and the far atoms' potentials. VASP 6.6.1 repeated r²SCAN+rVV10's structures as single points.", "lab_check_and_known_error": "This kind missed its lab check for levels, sites and ionisation energies, and passed it for the type of doping. The levels were measured by tunnelling in Mo and W dichalcogenides on substrates, while these sheets are free, and are themselves uncertain by 0.1 to 0.35 eV. With spin–orbit shifts added, HSE06's one-electron levels missed 21 measured depths by 0.30 eV on average (14% of the gap, against a mark of 10%), mostly by being shallower, and ordered 87% of clearly different pairs rightly. Its charge transition levels missed 12 by 0.29 eV (15%), the screened hybrid's by 0.27 (14%), and both ordered only 55% rightly. HSE06 had the measured type of doping in 24 of 26 cases, and the site, shape or spin in 10 of 14, some of them measured on thicker crystals, and two hosts' ionisation energies missed by 3% on average. Before doubtful measurements were set aside those were 25 of 29, 10 of 15 and, for three hosts, 6%. No formation energy was checked against a measurement. In r²SCAN+rVV10, and mostly in Mo and W dichalcogenides, a cell about twice as large moved formation energies and levels by 0.02 eV on average (under 1% of the mean energy or gap), though a shallow carrier's can move by 0.2. In that functional VASP repeated 49 formation energies to 0.02 eV on average (0.7% of their mean size), and 99 levels to under 0.01 eV (0.3% of the gap). In 59 cases from across this kind, a search with three times the starts found an HSE06 state that was over 0.1 eV lower (4% of a typical gap) at 10 of 195 charges, by up to 0.85 eV, though at none in a Mo or W dichalcogenide.", "definitions": "A defect counts as named while its guests stay near their sites and no other atom leaves its own by most of a bond. Other defects of the same atoms, such as swaps, weren't searched in full. Charge transition levels are thermodynamic, between the lowest shapes and spins found at each charge, and include the weakly screened energy of charging a sheet in vacuum. Of the band gaps, only the screened hybrid's and G₀W₀'s have that energy too, so a level just beyond another method's edge (a negative depth) can be inside a free sheet's gap. The screened hybrid's depths can be a few tenths of an eV too large, as its gap is mostly wider than G₀W₀'s and lacks spin–orbit coupling. A substrate or a dielectric would narrow the gap, and make donors and acceptors shallower. A carrier spreads over the cell if its mean weight on the outer half of the atoms is over 60% of that on all. A charge that is only such a carrier isn't counted, and a method that doesn't hold a charge has no value for its levels. A defect that is positive at mid-gap acts as a donor, and one that is negative as an acceptor, while a neutral one may still be a deep trap. There two charges are given where a level lies within 0.1 eV, and a neutral defect's spread carrier counts as given up. The screening length is 2π times the in-plane polarisability. One-electron levels are Kohn–Sham eigenvalues above that method's valence band, aligned by the far atoms with no charge correction. They're among the ten bands on either side of the last filled one, less those that spread over the cell. Without spin or spin–orbit coupling each holds two electrons. HSE06's solid reservoirs have r²SCAN+rVV10's cells, which are scaled to its own minimum unless they hold layers, chains or molecules. In a limit that is rich in one of the host's elements, the monolayer sets the other's, and no further compound is considered. A method in which the monolayer is unstable against its elements has no such limits. Heights count from the bent sheet, and nearest atoms are in Å from the defect's middle, with z along the normal. Moments are Hirshfeld's. A small v is a vacancy.", "notes": ["The bottom of this sheet's conduction band is a weakly bound state near the vacuum level, so depths from it are less sure.", "Y_ad(0) is counted, in r²SCAN+rVV10 and the runs that start from it, with a net spin of 3 μB and another shape. There: One Y lies 2.23 Å from the sheet's middle plane, in a hollow, with 3 N at 2.64 Å and 3 B at 2.66 Å.", "Y_ad(-1) is counted, in r²SCAN+rVV10 and the runs that start from it, with another shape. There: One Y lies 2.30 Å from the sheet's middle plane, in a hollow, with 3 B at 2.67 Å and 3 N at 2.70 Å. The sheet bends by 0.4 Å across the cell.", "At the charge -2, HSE06 didn't hold a further electron at the defect.", "The charge +3 wasn't tried, and may be stable too."], "host_values": {"lattice_constants_Å": {"HSE06": [2.495], "r²SCAN+rVV10": [2.499], "rev-vdW-DF2": [2.509]}, "bonds_in_HSE06_Å": {"B–N": [1.44]}, "band_gap_eV": {"HSE06": 5.67, "screened hybrid": 7.72, "r²SCAN+rVV10": 5.21, "rev-vdW-DF2": 4.36, "r²SCAN+rVV10 with spin–orbit coupling": 5.21, "G₀W₀ from r²SCAN, on HSE06's structure": 7.34}, "valence_band_from_the_vacuum_eV": {"HSE06": -6.57, "screened hybrid": -7.85, "r²SCAN+rVV10": -6.04, "rev-vdW-DF2": -5.97, "r²SCAN+rVV10 with spin–orbit coupling": -6.04}, "static_screening_length_in_r²SCAN+rVV10_Å": 8.6, "formation_energy_eV_per_formula_unit": {"HSE06": -2.67, "r²SCAN+rVV10": -2.69, "rev-vdW-DF2": -2.55}}, "formation_energy_when_neutral_eV": {"caution": "Some of these results are doubtful; see the notes after them.", "from hcp Y": {"HSE06": 3.82, "r²SCAN+rVV10": 3.64, "rev-vdW-DF2": 3.68, "r²SCAN+rVV10 in VASP": 3.66}, "notes_on_the_results": {"caution": ["At the charge 0, r²SCAN+rVV10 has another shape or spin than HSE06, and rev-vdW-DF2 starts from that."]}}, "energy_released_as_the_free_neutral_atom_joins_the_sheet_eV": {"HSE06": 0.12, "r²SCAN+rVV10": 0.67, "rev-vdW-DF2": 0.54}, "charge_with_the_Fermi_level_at_mid_gap": {"HSE06": "0", "screened hybrid": "+1", "r²SCAN+rVV10": "0", "rev-vdW-DF2": "0"}, "charges_stable_within_the_gap": {"HSE06": [1, 0, -1], "screened hybrid": [2, 1, 0, -1]}, "charge_transition_levels": [{"transition": "(+2/+1)", "from_the_vacuum_eV": {"HSE06": -7.13, "screened hybrid": -7.28, "r²SCAN+rVV10": -7.15, "rev-vdW-DF2": -7.14, "r²SCAN+rVV10 with spin–orbit coupling": -7.15, "r²SCAN+rVV10 in VASP": -7.15}, "above_the_valence_band_eV": {"HSE06": -0.56, "screened hybrid": 0.56, "r²SCAN+rVV10": -1.11, "rev-vdW-DF2": -1.16, "r²SCAN+rVV10 with spin–orbit coupling": -1.11}, "below_the_conduction_band_eV": {"HSE06": 6.23, "screened hybrid": 7.16, "r²SCAN+rVV10": 6.32, "rev-vdW-DF2": 5.53, "r²SCAN+rVV10 with spin–orbit coupling": 6.32}}, {"transition": "(+1/0)", "caution": "Some of these results are doubtful; see the notes after them.", "from_the_vacuum_eV": {"HSE06": -3.88, "screened hybrid": -3.85, "r²SCAN+rVV10": -3.93, "rev-vdW-DF2": -4.16, "r²SCAN+rVV10 with spin–orbit coupling": -3.93, "r²SCAN+rVV10 in VASP": -3.91}, "above_the_valence_band_eV": {"HSE06": 2.68, "screened hybrid": 3.99, "r²SCAN+rVV10": 2.11, "rev-vdW-DF2": 1.82, "r²SCAN+rVV10 with spin–orbit coupling": 2.11}, "below_the_conduction_band_eV": {"HSE06": 2.98, "screened hybrid": 3.73, "r²SCAN+rVV10": 3.09, "rev-vdW-DF2": 2.55, "r²SCAN+rVV10 with spin–orbit coupling": 3.09}, "notes_on_the_results": {"caution": ["At the charge 0, r²SCAN+rVV10 has another shape or spin than HSE06, and rev-vdW-DF2 starts from that."]}}, {"transition": "(0/-1)", "caution": "Some of these results are doubtful; see the notes after them.", "from_the_vacuum_eV": {"HSE06": -1.23, "screened hybrid": -1.19, "r²SCAN+rVV10": -1.23, "rev-vdW-DF2": -1.66, "r²SCAN+rVV10 with spin–orbit coupling": -1.24, "r²SCAN+rVV10 in VASP": -1.23}, "above_the_valence_band_eV": {"HSE06": 5.34, "screened hybrid": 6.65, "r²SCAN+rVV10": 4.81, "rev-vdW-DF2": 4.31, "r²SCAN+rVV10 with spin–orbit coupling": 4.81}, "below_the_conduction_band_eV": {"HSE06": 0.33, "screened hybrid": 1.07, "r²SCAN+rVV10": 0.4, "rev-vdW-DF2": 0.05, "r²SCAN+rVV10 with spin–orbit coupling": 0.4}, "notes_on_the_results": {"caution": ["In HSE06, the screened hybrid, r²SCAN+rVV10, rev-vdW-DF2 and r²SCAN+rVV10 with spin–orbit coupling electrons reach far into the cell's vacuum, so that state may not be bound. At the charge 0, r²SCAN+rVV10 has another shape or spin than HSE06, and rev-vdW-DF2 starts from that. At the charge -1, r²SCAN+rVV10 has another shape or spin than HSE06, and rev-vdW-DF2 starts from that."]}}], "agreement_of_the_methods": "HSE06, r²SCAN+rVV10 and rev-vdW-DF2 agree on the sign of the formation energy from the elements, and span 0.18 eV, or 5% of the largest. HSE06, screened hybrid, r²SCAN+rVV10 and rev-vdW-DF2 disagree on its charge at mid-gap. From the vacuum, the 4 functionals' (+2/+1) levels span 0.15 eV, or 3% of HSE06's gap. From the vacuum, the 4 functionals' (+1/0) levels span 0.31 eV, or 5% of HSE06's gap. From the vacuum, the 4 functionals' (0/-1) levels span 0.47 eV, or 8% of HSE06's gap.", "states": [{"charge": 2, "method": "HSE06", "net_spin_μB": 1, "structure": "One Y lies 2.12 Å from the sheet's middle plane, in a hollow, with 3 N at 2.46 (×2) and 2.48 Å and 3 B at 2.64 Å. The sheet bends by 0.3 Å across the cell.", "largest_moments_μB": ["Y 0.82"], "Bader_charges_e": ["Y +1.63"], "one_electron_levels_in_the_gap_eV": {"HSE06": ["1.47: up, empty, 74% on Y, 14% on N, 12% on B", "1.54: up, empty, 73% on Y, 14% on B, 14% on N", "2.08: up, empty, 91% on Y, 5% on N", "2.50 (×2): up, empty, 84% on Y, 10% on N, 6% on B", "4.44: up, empty, 36% on Y, 34% on B, 30% on N", "4.64: up, empty, 35% on B, 35% on Y, 30% on N", "4.95: up, empty, 56% on B, 28% on N, 16% on Y", "5.05: up, empty, 60% on B, 29% on N, 11% on Y", "5.18: up, empty, 63% on B, 29% on N, 8% on Y", "1.58: down, empty, 74% on Y, 15% on N, 11% on B", "1.89: down, empty, 70% on Y, 15% on B, 14% on N", "2.29: down, empty, 75% on Y, 13% on B, 12% on N", "2.57: down, empty, 81% on Y, 10% on N, 9% on B", "2.81: down, empty, 84% on Y, 10% on N, 7% on B", "3.07: down, empty, 84% on Y, 9% on N, 7% on B", "4.80: down, empty, 38% on B, 33% on Y, 29% on N", "4.92: down, empty, 42% on B, 30% on Y, 28% on N", "5.04: down, empty, 54% on B, 29% on N, 17% on Y", "5.20: down, empty, 64% on B, 30% on N, 6% on Y"], "r²SCAN+rVV10 with spin–orbit coupling": ["0.73: empty", "0.77: empty", "1.00: empty", "1.19: empty", "1.72: empty", "1.77: empty", "1.85 (×2): empty", "2.22 (×2): empty", "2.46: empty", "3.75: empty", "3.97: empty", "4.13: empty", "4.25 (×2): empty", "4.36 (×2): empty", "4.48 (×2): empty"]}, "charge_correction_eV": 3.95, "nearest_atoms": ["Y 0.00 0.00 2.35", "N -1.29 0.69 0.37", "N -0.05 -1.45 0.36", "N 1.19 0.69 0.28", "B -1.34 -0.77 0.21", "B 1.23 -0.76 0.14", "B -0.05 1.45 0.14"], "next_states_found": [{"higher_by_eV": {"HSE06": 0.04}, "net_spin_μB": 1, "structure": "One Y lies 2.07 Å from the sheet's middle plane, in line with a site of B along the normal, with 7 B at 2.30 and 3.25 (×6) Å and 3 N at 2.46 Å."}]}, {"charge": 1, "method": "HSE06", "net_spin_μB": 2, "structure": "One Y lies 2.27 Å from the sheet's middle plane, in a hollow, with 3 N at 2.60, 2.62 and 2.66 Å and 3 B at 2.72 and 2.75 (×2) Å.", "largest_moments_μB": ["Y 1.61", "B 0.07", "B 0.06"], "Bader_charges_e": ["Y +0.99"], "one_electron_levels_in_the_gap_eV": {"HSE06": ["1.64: up, filled, 79% on Y, 11% on N, 10% on B", "1.79: up, filled, 75% on Y, 13% on B, 12% on N", "3.38: up, empty, 67% on Y, 19% on B, 14% on N", "3.73: up, empty, 89% on Y, 6% on N, 5% on B", "3.97: up, empty, 84% on Y, 8% on B, 8% on N", "4.08: up, empty, 82% on Y, 9% on B, 9% on N", "5.19: up, empty, 38% on B, 34% on Y, 28% on N", "5.28: up, empty, 40% on Y, 32% on B, 28% on N", "3.53: down, empty, 73% on Y, 14% on N, 13% on B", "3.94: down, empty, 56% on Y, 27% on B, 17% on N", "4.24: down, empty, 47% on Y, 34% on B, 19% on N", "4.36: down, empty, 80% on Y, 11% on B, 9% on N", "4.86: down, empty, 79% on Y, 11% on B, 9% on N", "4.92: down, empty, 79% on Y, 11% on B, 10% on N"], "r²SCAN+rVV10 with spin–orbit coupling": ["1.21: filled", "1.55: filled", "2.52: empty", "2.97: empty", "3.12: empty", "3.17: empty", "3.22: empty", "3.27: empty", "3.58: empty", "3.78: empty", "4.24 (×2): empty", "4.46: empty", "4.54: empty", "5.01: empty", "5.05 (×3): empty", "5.08: empty", "5.11 (×2): empty", "5.15: empty"]}, "charge_correction_eV": 0.98, "nearest_atoms": ["Y 0.00 0.00 2.36", "N 1.21 0.73 0.18", "N -0.03 -1.42 0.16", "N -1.27 0.73 0.15", "B -1.31 -0.72 0.09", "B -0.04 1.48 0.06", "B 1.24 -0.72 0.02"]}, {"charge": 0, "method": "HSE06", "net_spin_μB": 1, "structure": "One Y lies 2.49 Å from the sheet's middle plane, in a hollow, with 3 B at 2.64, 3.03 and 3.09 Å and 2 N at 2.71 and 2.77 Å. The sheet bends by 0.1 Å across the cell.", "largest_moments_μB": ["Y 0.65", "B 0.12"], "Bader_charges_e": ["Y +0.36"], "one_electron_levels_in_the_gap_eV": {"HSE06": ["3.18: up, filled, 78% on Y, 11% on N, 10% on B", "3.34: up, filled, 62% on Y, 22% on B, 16% on N", "5.01: up, empty, 59% on Y, 26% on B, 14% on N", "5.25: up, empty, 74% on Y, 16% on B, 10% on N", "5.43: up, empty, 63% on Y, 20% on B, 17% on N", "5.54: up, empty, 78% on Y, 11% on B, 10% on N", "3.36: down, filled, 79% on Y, 11% on N, 10% on B", "5.08: down, empty, 60% on Y, 26% on B, 14% on N", "5.30 (×2): down, empty, 55% on Y, 29% on B, 16% on N", "5.57: down, empty, 58% on Y, 23% on B, 19% on N"], "r²SCAN+rVV10 with spin–orbit coupling": ["2.52: filled", "3.06 (×2): filled", "4.28: empty", "4.40: empty", "4.47: empty", "4.51: empty", "4.75 (×2): empty", "5.11: empty"]}, "nearest_atoms": ["Y 0.00 0.00 2.62", "B 0.90 -0.45 0.18", "N -0.37 -1.15 0.19", "N 0.88 1.01 0.19", "B -1.63 -0.44 0.10", "B -0.37 1.74 0.09"], "next_states_found": [{"higher_by_eV": {"HSE06": 0.01}, "net_spin_μB": 1, "structure": "One Y lies 2.73 Å from the sheet's middle plane, with 1 N at 2.66 Å and 2 B at 2.99 Å. The sheet bends by 0.2 Å across the cell."}, {"higher_by_eV": {"HSE06": 0.05}, "net_spin_μB": 3, "structure": "One Y lies 2.22 Å from the sheet's middle plane, in a hollow, with 3 N at 2.63 Å and 3 B at 2.65 Å."}]}, {"charge": -1, "method": "HSE06", "net_spin_μB": 2, "structure": "One Y lies 2.53 Å from the sheet's middle plane, in line with a site of N along the normal, with 1 N at 2.50 Å and 3 B at 2.83 Å. The sheet bends by 0.4 Å across the cell.", "largest_moments_μB": ["Y 0.92", "B 0.18", "B 0.18", "B 0.18", "N 0.08"], "Bader_charges_e": ["Y +0.11"], "one_electron_levels_in_the_gap_eV": {"HSE06": ["0.22: up, filled, 88% on N, 12% on B", "3.88: up, filled, 73% on Y, 14% on N, 13% on B", "4.28 (×2): up, filled, 44% on Y, 36% on B, 20% on N", "0.17: down, filled, 88% on N, 11% on B", "0.27: down, filled, 87% on N, 13% on B", "4.18: down, filled, 81% on Y, 10% on N, 9% on B"], "r²SCAN+rVV10 with spin–orbit coupling": ["0.14 (×2): filled", "3.72: filled", "3.94 (×2): filled", "4.15: filled"]}, "charge_correction_eV": 1.04, "nearest_atoms": ["Y 0.00 0.00 2.85", "N 0.00 0.00 0.34", "B 0.00 -1.45 0.42", "B 1.25 0.72 0.42", "B -1.25 0.72 0.42"], "next_states_found": [{"higher_by_eV": {"HSE06": 0.03}, "net_spin_μB": 2, "structure": "One Y lies 2.30 Å from the sheet's middle plane, in a hollow, with 3 B at 2.67 Å and 3 N at 2.70 Å. The sheet bends by 0.3 Å across the cell."}, {"higher_by_eV": {"HSE06": 0.14}, "net_spin_μB": 0, "structure": "One Y lies 2.54 Å from the sheet's middle plane, with 1 N at 2.52 Å and 3 B at 2.69 (×2) and 3.18 Å. The sheet bends by 0.4 Å across the cell. Its moments are opposed (a broken-symmetry state), so this isn't a true gap between multiplets."}]}], "lowest_neutral_shapes_of_the_search": [{"method": "r²SCAN+rVV10, roughly, in the small cell", "above_the_lowest_eV": 0.0, "net_spin_μB": 3, "structure": "One Y lies 2.23 Å from the sheet's middle plane, in a hollow, with 3 N at 2.65 Å and 3 B at 2.66 Å."}, {"method": "r²SCAN+rVV10, roughly, in the small cell", "above_the_lowest_eV": 0.28, "net_spin_μB": 3, "structure": "One Y lies 2.45 Å from the sheet's middle plane, in line with a site of N along the normal, with 1 N at 2.48 Å and 3 B at 2.79, 2.81 and 2.85 Å."}], "run_times": ["r²SCAN+rVV10 single point in our DFT code (50 atoms): 9 s on 4 vCPUs (AMD EPYC).", "r²SCAN+rVV10 rough relaxations of the search, up to eight in turn, in our DFT code, 19 runs (51 atoms): 48 to 2,735 s each on 4 vCPUs (AMD EPYC, Intel Xeon).", "relaxations with a learned potential, and not DFT (51 atoms): 5 s on one shared H100.", "relaxations with the learned potential PET-MAD, and not DFT (51 atoms): 147 s on 16 vCPUs (AMD EPYC).", "r²SCAN+rVV10 single point in our DFT code, 6 runs (162 to 163 atoms): 28 to 239 s each on 16 vCPUs (AMD EPYC, Intel Xeon).", "r²SCAN+rVV10 relaxation in our DFT code, 12 runs (163 atoms): 124 to 715 s each on 16 vCPUs (AMD EPYC, Intel Xeon).", "HSE06 single point in our DFT code (162 atoms): 16 s on one H200.", "HSE06 relaxation in our DFT code, 14 runs (163 atoms): 22 to 49 s each on one H200.", "HSE06 search for a lower electronic state in our DFT code, 4 runs (163 atoms): 44 to 57 s each on one H200.", "HSE06 search for a lower electronic state in our DFT code, 3 runs (163 atoms): 1,218 to 4,060 s each on 16 vCPUs (AMD EPYC, Intel Xeon).", "r²SCAN+rVV10 search for a lower electronic state in our DFT code, 6 runs (163 atoms): 265 to 576 s each on 16 vCPUs (Intel Xeon).", "screened hybrid single point in our DFT code (162 atoms): 33 s on one H200.", "screened hybrid single point with a search for a lower electronic state in our DFT code, 4 runs (163 atoms): 125 to 162 s each on one H200.", "rev-vdW-DF2 single point in our DFT code (162 atoms): 27 s on 16 vCPUs (AMD EPYC).", "rev-vdW-DF2 relaxation with a search for a lower electronic state in our DFT code, 4 runs (163 atoms): 180 to 435 s each on 16 vCPUs (AMD EPYC, Intel Xeon).", "r²SCAN+rVV10 spin–orbit single point in our DFT code (162 atoms): 14 s on one H200.", "r²SCAN+rVV10 spin–orbit single point with a search for a lower electronic state in our DFT code, 4 runs (163 atoms): 29 to 39 s each on one H200."]}